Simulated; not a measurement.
{"formula": "Ba8Pt2Au3", "space_group": "C2/m", "property": "orbital make-up of the electronic states", "method": {"name": "r²SCAN, with Löwdin's projections of the states", "program": "our DFT code", "known_error": "In our tests on 61 crystals, our DFT code and VASP agreed within 0.05 eV on a centre and 1 point on a share nine times in ten, but another choice of orbitals often changes a share by 10 to 60% of itself, and typically moves a centre by 0.1 eV, or by 0.3 for an early metal's d and 0.7 for a metal's p."}, "notes": ["Our DFT code projects the states on free atoms' orbitals, made orthogonal by Löwdin's method, and our own script averages over energy, so counts and shares are approximate.", "A shell's centre is the mean energy of the middle 80% of its filled states, over all its element's atoms, and its marks are the means around their 10% and 90% points. Its count includes its share of the bonds, so a formally empty shell has one too.", "Energies are from the Fermi level, and states are counted down to −12 eV, or −17 for Ba 5p. A shell may have gaps between its marks, so its centre is a mean and needn't be a level. Weight in a distant band can pull a mark far out, and the centre too.", "Densities of states are of both spins, and are converged to about 5%, except beside narrow peaks and in dips. Those at the Fermi level are averaged over about 0.1 eV, so beside a steep edge they take in its tail.", "The rest of the states lies in shells that aren't named, such as most elements' outer s, or in no orbital, as between the atoms. Most metals' empty p shells aren't projected on, so their neighbours' counts and shares take in part of that weight.", "The empty d shell of Ba is projected on for the shares, and not for the counts.", "The d shell of Ba is wide enough to take in part of the neighbours' states, so its weight at the Fermi level can be too high.", "These states are calculated without spin–orbit coupling, which would split Au 5d, Ba 5p and Pt 5d."], "values": {"filled_shells": {"Ba 5p": {"electrons_per_atom": 6.0, "centre_eV": -14.34, "lower_mark_eV": -14.6, "upper_mark_eV": -14.1}, "Pt 5d": {"electrons_per_atom": 9.5, "centre_eV": -2.91, "lower_mark_eV": -3.1, "upper_mark_eV": -2.7}, "Au 5d": {"electrons_per_atom": 9.8, "centre_eV": -4.84, "lower_mark_eV": -5.0, "upper_mark_eV": -4.6}}, "states_at_the_fermi_level_per_eV_per_atom": 0.72, "mean_states_per_eV_per_atom_in_ranges_from_the_fermi_level": {"−1.5 to 0 eV": 0.46, "−0.3 to 0 eV": 0.58, "0 to 0.3 eV": 0.72, "0 to 1.5 eV": 1.29}, "shares_at_the_fermi_level_percent": {"Ba 5d": 63, "Pt 5d": 1, "Au 5d": 1, "the rest": 35}, "states_at_the_fermi_level_per_eV_per_atom_of_its_element": {"Ba 5d": 0.74, "Pt 5d": 0.052, "Au 5d": 0.019}}, "structure": {"cell": {"a": 16.163, "b": 9.312, "c": 8.038, "beta": 109.33}, "sites": [["Ba", "4i", 0.1247, 0, 0.7406], ["Ba", "4i", 0.3718, 0, 0.2812], ["Ba", "8j", 0.1331, 0.2411, 0.2704], ["Pt", "4i", 0.2516, 0, 0.5112], ["Au", "2a", 0, 0, 0], ["Au", "4h", 0, 0.2486, 0.5]], "relaxed_in": "r²SCAN", "starting_structure": "a calculated one from the Alexandria database"}, "ground_state": {"method": "r²SCAN", "program": "our DFT code", "energy_above_hull_meV_per_atom": 19, "magnetic_order": "none"}, "notes_on_the_results": {"notes": ["Within 1.5 eV of the Fermi level the density of states, per eV and atom and averaged over about 0.1 eV, is highest (2.17) at +1.45 eV. Unaveraged, it is under 0.002, as in a gap or a very light band, from about −2.63 to −1.43 eV."]}, "run_times": {"this_property": ["Our DFT code, r²SCAN single point with density of states, 2 runs (13 atoms, 5×5×5 k-mesh, 9×9×9 k-mesh for the density of states): 90 to 94 s each on 16 vCPUs (AMD EPYC).", "Of these, the runs added for the analysis of the shells (methods run: r²SCAN) used 25 vCPU-minutes.", "Of these, the runs added for the analysis of the Fermi level (methods run: r²SCAN) used 24 vCPU-minutes.", "A calculation may also rest on runs that weren't added for it."]}}